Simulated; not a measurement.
{"film": "amorphous In–W oxide (In:W = 14:1)", "atoms_in_a_cell": {"In": 56, "W": 4, "O": 96}, "method": "Plane-wave PAW calculations in our DFT code, on periodic amorphous cells of 52 to 72 metal atoms, which a learned potential quenched and r²SCAN relaxed. The other methods are single points there, and the nuclei are at rest. DD-PBE0 has 1/ε∞ of exact exchange, and HISS is a double range-separated hybrid. DD-RSH-CAM has Thomas and Fermi's range here, counting any filled outer d shells, which isn't fitted to ε(q) as the published method's is. In the gaps that share is 0.24 and that range 1.27 Å⁻¹, while for ε∞ DD-PBE0's share is 1.11 over r²SCAN's ε∞ of the cell. The structures are from the one k-point (¼, ¼, ¼), and the levels and masses from a 2×2×2 mesh that includes Γ. Permittivities are by perturbation theory, with the field on a shifted 2×2×2 mesh in r²SCAN, and at that one k-point in DD-PBE0, which lowered a hybrid's ε∞ by 1% in a cell of InGaZnO₄. The middle of the smooth cutoff is at 540 eV, or 510 in the hybrids and 570 in TASK, and the ageing's trials were at 330.", "film's_making": "The film is modelled by 6 cubic and periodic cells of 156 atoms, with no surface and no hydrogen of their own. They're fully oxidised (In at +3, W at +6), so no cation dopes them, and they have no carriers. A learned potential cooled each from a melt, at 30 K/ps from 1,900 to 700 K, at no pressure. Its cations began mixed at random, and cells so small can't show whether they would separate. 1 more of this film's cells was dropped for beginning to crystallise. r²SCAN relaxed the cells to zero pressure, though a cube keeps a shear stress, mostly of 1 to 2 GPa, and aged them: it put a vacancy (neutral, and +2) or a proton at each O, or a hydride beside each metal atom, relaxed, undid that and relaxed again, and kept forms that were over 0.04 eV lower with no O–O or metal–metal bond. A wider search can still find lower ones. A sputtered or ALD film isn't made so, and its structure may differ.", "definitions": "The gap is from the highest filled level to the lowest empty one. The former is a localised tail state, so it isn't a Tauc gap. An edge's zero is the electrostatic potential within 0.5 Å of the O nuclei, less the free atom's, as a mean. It depends on the PAW datasets, so only changes between films in one method mean anything. Those aren't band offsets, since the zero moves with O's neighbours, as a core level does. The mass is the mean of three at the conduction band's minimum, with no carriers. The ions' part is harmonic and at fixed strain, and one soft mode can raise it greatly, so a film's is its cells' median. A metal atom is bonded to each O within 2.65 Å for In and 2.55 Å for W. The number of atoms that a state is spread over is the inverse of the sum of their shares' squares. Bragg strength is the mean of the three largest |⟨exp(ik·r)⟩|², and crystal-like atoms are counted by Steinhardt's q₆, each for the more ordered of the cations and the anions. A cell that passed 0.35 or 25% was dropped.", "known_errors": "The following tests are of the same methods in amorphous In–Ga–Zn oxides, and not in this film. In one cell of InGaZnO₄, Γ alone gave gaps within 0.05 eV (1.1%) of this mesh's in r²SCAN, TASK, HSE06, PBE0, DD-RSH-CAM and G₀W₀, and finer meshes raised r²SCAN's ε∞ by 0.4%. G₀W₀'s gap there, at Γ, was 21% wider from HSE06 than from r²SCAN. Before any ageing, eight cells of InGaZnO₄ that were three times as large had mean gaps at Γ 11 ± 4% narrower in r²SCAN and 7 ± 2% in HSE06 than eight of 168 atoms (with standard errors). So the gap isn't converged in size, probably since a larger cell holds a deeper tail state. In r²SCAN those cells were 1.3 ± 0.8% denser, and their mean bonds 0.1 to 0.2% longer. For ten cells drawn at random across the films, r²SCAN in VASP (at 600 eV, with its own PAW datasets) gave gaps at Γ 1.2 to 2.7% narrower than our DFT code's, and pressures of 0.8 to 1.1 GPa, which our DFT code's stiffnesses turn into 0.8 to 1.2% more volume. With harder datasets, at 750 eV and Γ alone, one of them had −0.6 GPa.", "lab_check": "Measured amorphous oxides with Sn, Si or Mg were compared with the nearest of our films, or with a mean of two. Films with W, Al, Hf or any other added cation weren't checked, nor were any masses, edges or permittivities. Four densities, of In–Si and In–Sn oxides, were 7.2% off in r²SCAN (root mean square), and their changes by 60% of the measured ones, which misses our bars of 5 and 50%. In–Si's three were 5 to 9% too high and In–Sn's 4% too low, but they were measured in different ways. With no bar set, ours were 16 and 21% denser than an ALD Sn–Zn oxide and SnO₂ from solution. The peaks of nine In–O, Sn–O and Zn–O bond lengths were 0.8% off (root mean square), within our bar of 2%. Against six measured gaps of oxides with Sn or Mg, HSE06's were 17 to 45% too narrow (31% on average), which misses our bar of 15%, r²SCAN's 63% and TASK's 36%, while DD-RSH-CAM's were on average 18% too wide. HISS's and DD-PBE0's were 12 and 15% off, either way (root mean squares). No method gave the changes from film to film better than guessing none, though the papers' ways of reading a gap differ by about as much as their films do. A measured gap is an extrapolated onset, which leaves out the tail states that set these.", "cell": 2, "structure_in_r²SCAN": {"cube's_side_Å": 12.7187, "positions_Å": ["In 8.528 6.028 6.516", "In 4.561 4.578 1.015", "In 5.250 4.918 6.749", "In 11.196 0.632 9.606", "In 3.315 4.378 3.982", "In 0.951 8.802 7.436", "In 3.276 11.008 0.927", "In 9.580 3.686 4.197", "In 10.655 5.201 0.029", "In 6.028 2.405 3.683", "In 11.558 10.084 9.664", "In 12.233 3.906 9.484", "In 10.041 6.906 3.155", "In 1.921 5.317 6.870", "In 3.406 0.420 3.439", "In 12.159 8.019 0.281", "In 1.534 0.241 9.835", "In 7.627 8.954 4.017", "In 7.691 3.444 1.005", "In 1.620 10.375 4.349", "In 12.400 11.607 0.068", "In 12.515 4.544 2.826", "In 0.901 7.190 3.993", "In 6.743 5.856 3.472", "In 4.065 1.673 6.376", "In 8.971 3.059 10.172", "In 11.687 5.776 6.420", "In 8.806 12.594 4.981", "In 12.413 1.094 4.013", "In 5.440 8.737 11.632", "In 8.547 12.219 8.472", "In 2.292 9.624 10.960", "In 5.125 11.541 10.027", "In 4.492 8.247 2.405", "In 0.761 6.761 10.218", "In 11.162 10.294 3.884", "In 10.228 6.746 9.478", "In 6.636 8.875 7.568", "In 3.953 7.408 8.764", "In 2.339 6.876 0.799", "In 1.853 2.126 1.316", "In 7.333 2.251 7.005", "In 1.211 2.227 7.272", "In 8.277 9.733 10.186", "In 10.690 2.341 6.789", "In 9.464 9.781 0.685", "In 7.546 6.905 0.478", "In 5.395 2.521 9.775", "In 12.036 11.763 6.720", "In 11.559 2.059 12.532", "In 4.206 8.107 5.641", "In 3.140 11.300 7.439", "In 5.169 1.363 0.102", "In 9.754 9.125 6.588", "In 5.839 11.820 5.885", "In 8.104 0.289 11.667", "W 2.708 3.795 11.197", "W 6.554 11.543 2.291", "W 9.889 0.209 1.846", "W 6.982 5.688 9.660", "O 3.307 3.407 9.581", "O 12.539 0.461 11.358", "O 1.505 1.368 3.196", "O 10.406 0.299 7.629", "O 5.279 5.528 9.012", "O 8.604 5.088 12.678", "O 9.733 1.889 1.151", "O 2.934 3.728 1.974", "O 10.598 2.779 8.813", "O 7.269 4.529 7.177", "O 6.941 3.861 10.158", "O 6.465 5.252 1.470", "O 6.127 9.337 9.691", "O 2.749 3.373 6.457", "O 11.841 0.463 1.299", "O 12.647 11.851 8.903", "O 11.058 3.717 11.341", "O 7.817 10.162 2.083", "O 3.683 8.090 10.652", "O 6.652 6.614 11.131", "O 2.565 0.719 7.832", "O 8.359 10.040 8.011", "O 4.408 10.582 11.828", "O 12.436 1.251 6.179", "O 2.803 11.286 9.644", "O 8.022 7.345 2.515", "O 7.228 2.069 12.177", "O 10.042 8.679 9.884", "O 11.661 6.204 4.313", "O 2.761 8.482 4.205", "O 0.671 8.890 9.564", "O 9.959 11.472 9.961", "O 11.557 3.041 4.005", "O 7.855 1.599 8.932", "O 6.495 12.266 0.621", "O 7.896 8.096 6.000", "O 10.200 7.077 7.231", "O 0.437 1.974 9.230", "O 6.090 1.443 5.536", "O 10.649 11.030 2.031", "O 3.087 8.930 7.488", "O 1.364 10.688 6.468", "O 9.842 1.370 11.107", "O 5.756 7.766 4.013", "O 10.427 0.451 3.641", "O 7.186 11.112 4.298", "O 3.008 8.865 1.113", "O 4.503 3.326 11.904", "O 3.750 6.219 2.281", "O 5.427 9.791 6.108", "O 4.931 0.798 10.777", "O 3.456 0.560 1.108", "O 10.139 11.071 5.609", "O 8.978 2.000 5.571", "O 0.061 3.253 1.096", "O 11.462 9.901 12.123", "O 3.119 5.360 12.221", "O 2.199 6.329 8.689", "O 0.717 7.058 6.273", "O 7.638 12.546 6.688", "O 8.223 0.090 2.651", "O 5.077 11.895 7.971", "O 5.699 7.859 0.698", "O 0.181 4.121 7.269", "O 5.133 10.423 2.230", "O 11.651 9.678 7.436", "O 5.298 2.831 7.699", "O 12.621 11.740 4.546", "O 1.376 5.102 4.170", "O 3.929 2.303 4.248", "O 5.333 7.219 7.174", "O 0.493 6.674 1.794", "O 3.611 5.864 5.771", "O 11.464 6.650 11.513", "O 2.000 2.278 11.853", "O 8.052 8.887 12.122", "O 5.668 2.712 1.627", "O 1.118 4.668 10.740", "O 7.306 11.707 10.290", "O 0.105 9.084 3.722", "O 10.151 4.351 6.265", "O 2.567 11.346 2.861", "O 12.027 5.937 8.906", "O 8.923 5.167 9.731", "O 3.785 12.383 5.504", "O 10.570 5.058 2.089", "O 7.673 6.999 8.567", "O 9.798 8.738 4.300", "O 10.423 8.030 1.361", "O 8.622 5.619 4.441", "O 5.602 0.186 3.147", "O 7.920 3.200 3.071", "O 5.534 4.474 4.507", "O 9.305 11.982 0.299", "O 1.593 11.029 12.356", "O 1.254 7.847 11.954"], "greatest_shear_stress_from_being_held_cubic_GPa": 2.3}, "network_in_r²SCAN": {"percent_of_atoms_by_their_number_of_bonds": {"In": {"4": 4, "5": 32, "6": 61, "7": 4}, "W": {"5": 50, "6": 50}, "O": {"2": 2, "3": 44, "4": 54}}, "bonds'_quartiles_Å": {"In–O": [2.111, 2.166, 2.25], "W–O": [1.826, 1.876, 1.968]}, "percent_of_linked_polyhedra_that_share": {"a corner": 70, "an edge": 29, "a face": 1}, "radius_of_a_cell's_widest_void_to_the_nuclei_Å": 2.4, "Bragg_strength": 0.21, "percent_of_crystal-like_atoms": 0, "mean_Bader_charges_e": {"In": 1.94, "W": 3.07, "O": -1.26}}, "edge_states_in_HSE06": {"highest_filled": {"atoms_that_it_is_spread_over": 8, "percent_on": {"In": 6, "W": 0, "O": 94}}, "lowest_empty": {"atoms_that_it_is_spread_over": 139, "percent_on": {"In": 46, "W": 1, "O": 53}}}, "warnings_on_these_values": ["permittivities: soft_polar_mode", "DD-PBE0's ε∞: coarse_field_mesh"], "values": {"gap, in eV": {"r²SCAN": 1.27, "TASK": 2.16, "HSE06": 2.22, "HISS": 3.14, "DD-PBE0": 2.82, "DD-RSH-CAM": 3.53}, "valence edge against a reference at the O atoms, in eV": {"r²SCAN": -10.34, "TASK": -10.86, "HSE06": -11.04, "HISS": -12.07, "DD-PBE0": -11.38, "DD-RSH-CAM": -12.11}, "conduction edge against a reference at the O atoms, in eV": {"r²SCAN": -9.07, "TASK": -8.7, "HSE06": -8.82, "HISS": -8.93, "DD-PBE0": -8.56, "DD-RSH-CAM": -8.58}, "electron's effective mass, in m₀": {"r²SCAN": 0.226, "TASK": 0.276, "HSE06": 0.245}, "optical permittivity ε∞": {"r²SCAN": 4.6, "DD-PBE0": 4.17}, "ions' part of the static permittivity": {"r²SCAN": 13.9}, "density, in g/cm³": {"r²SCAN": 7.02}, "mean In–O bond, in Å": {"r²SCAN": 2.191}, "mean W–O bond, in Å": {"r²SCAN": 1.905}, "mean number of bonds of In": {"r²SCAN": 5.64}, "mean number of bonds of W": {"r²SCAN": 5.5}, "mean number of bonds of O": {"r²SCAN": 3.52}}, "ageing_in_r²SCAN": {"trials": 348, "distinct_lower_forms_found,_summed_over_their_rounds": 0, "lower_forms_taken": 0, "each_cell's_fall_in_energy_eV": [0.0], "like_trials_afterwards_at_random_sites": 24, "falls_of_over_0.04_eV_in_those": []}, "note_on_the_runs": "A run of the ageing, or of its test, holds up to about 50 relaxations, of which only the longest gives the steps and atoms below. A figure in a warning there is one run's.", "run_times": ["anneals by molecular dynamics, and relaxations with a learned potential, and not DFT, 3 runs (156 atoms): 48 to 339 s each on one shared H100.", "r²SCAN relaxation of the atoms and the volume, in our DFT code (156 atoms): 73 s on 16 vCPUs (AMD EPYC).", "rough r²SCAN relaxations that age the cell, in our DFT code, 116 runs (155 to 157 atoms): 215 to 1,560 s each on 8 vCPUs (AMD EPYC, Intel Xeon).", "permittivities by perturbation theory, in r²SCAN and then DD-PBE0, in our DFT code (156 atoms): 91 s on one H100.", "single points in r²SCAN, TASK, HSE06, HISS, DD-PBE0, DD-RSH-CAM, with the search for lower states, in our DFT code (156 atoms): 167 s on one H100.", "effective masses by perturbation theory, in r²SCAN, TASK and HSE06, in our DFT code (156 atoms): 27 s on one H100.", "r²SCAN relaxations that test the cell's ageing, in our DFT code (155 atoms): 2,349 s on 16 vCPUs (Intel Xeon)."]}